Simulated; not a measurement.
{"formula": "Gd2Cl5", "space_group": "P2_1/m", "property": "effective masses", "method": {"name": "r²SCAN+rVV10 without spin–orbit coupling or phonons, as the bare bands' conductivity masses, averaged over each edge's carriers at 300 K", "program": "The DFT code and BoltzTraP2 26.3.1"}, "notes": ["A carrier's mass is the harmonic mean over directions.", "The distance to the next band is the least at one k-point, among the states within 0.1 eV of the edge.", "A density-of-states mass is that of one band with both spins which would hold as many carriers.", "Spin–orbit coupling on its heavy atoms can change the masses markedly.", "The moments are held in their order, which a real crystal may have lost at 300 K. Another order, even of nearly the same energy, can halve or double a heavy mass.", "Values are capped at 50 mₑ. A heavier mass is only rough, and the interpolation's noise can make it far too light.", "Coordinates of k are in the reciprocal axes of the conventional cell.", "The remaining notes are on the crystal's structure and ground state.", "r²SCAN+rVV10 can choose the wrong magnetic order, or give one to a crystal that really has none."], "caution": "Some of these results are doubtful; see the notes after them.", "structure": {"cell": {"a": 7.209, "b": 3.895, "c": 12.314, "beta": 88.71}, "sites": [["Gd", "2e", 0.0744, 0.25, 0.1617], ["Gd", "2e", 0.5749, 0.25, 0.6597], ["Cl", "2e", 0.1459, 0.25, 0.9299], ["Cl", "2e", 0.3116, 0.25, 0.4883], ["Cl", "2e", 0.6677, 0.25, 0.2716], ["Cl", "2e", 0.6539, 0.25, 0.8801], ["Cl", "2e", 0.9554, 0.25, 0.6779]], "relaxed_in": "r²SCAN+rVV10", "starting_structure": "a calculated one, made by putting other elements into a structure from the Materials Project or the Crystallography Open Database and relaxing it with the learned potential PET-OMat"}, "values": {"electron_mass_mₑ": "over 50", "electron_masses_by_direction_mₑ": {"along b": 28, "at 12° from a": "over 50", "at 12° from the normal to the ab plane": "over 50"}, "electron_density_of_states_mass_mₑ": 23, "effective_density_of_conduction_states_at_300_K_per_cm3": 2.8e+21, "conduction_bottom_at": "zone-boundary point k = (0, 0.5, 0)", "distance_to_the_next_conduction_band_of_its_spin_eV": 0.0, "distance_to_the_conduction_bottom_of_the_other_spin_eV": 0.52, "hole_mass_mₑ": 2.7, "hole_masses_by_direction_mₑ": {"at 3° from a": 1.6, "along b": 2.6, "at 3° from the normal to the ab plane": 8.4}, "hole_density_of_states_mass_mₑ": 2.7, "effective_density_of_valence_states_at_300_K_per_cm3": 1.1e+20, "valence_top_at": "near k = (0, 0.31, 0.48)", "distance_to_the_next_valence_band_of_its_spin_eV": 0.0, "distance_to_the_valence_top_of_the_other_spin_eV": "over 3"}, "ground_state": {"method": "r²SCAN+rVV10", "program": "dft", "energy_above_hull_meV_per_atom": 0, "magnetic_order": "ferromagnetic", "kind_of_order_is_decided_in_this_method": false}, "notes_on_the_results": {"notes": ["Electrons, whose edge lies at the zone-boundary point k = (0, 0.5, 0): 27.6 mₑ along b, 1100 at 12° from a and 3700 at 12° from the normal to the ab plane, with a harmonic mean of 80. Their density-of-states mass, that of one band with both spins which would hold as many carriers as all their valleys do, is 23.3 mₑ. Two bands of one spin meet at the edge, to within 5 meV. The other spin's edge lies about 0.52 eV higher.", "Holes, whose edge lies at a point near k = (0, 0.31, 0.48): 1.62 mₑ at 3° from a, 2.62 along b and 8.39 at 3° from the normal to the ab plane, with a harmonic mean of 2.68. Their density-of-states mass, that of one band with both spins which would hold as many carriers as all their valleys do, is 2.75 mₑ. At the edge's own wavevector, the next band of its spin lies 0.11 eV lower. Among the states within 0.1 eV of the edge, that vertical distance falls to zero. The other spin's edge lies about 3.48 eV lower.", "HSE06 puts the conduction bottom at Γ, so the electrons' masses may differ from these.", "The gap of these bands, 0.53 eV, is well under HSE06's, 1.36, so their edges may be other states than the real ones, or have other shapes.", "The remaining notes are on the crystal's structure and ground state.", "The crystal's strongest bonds, judged by their lengths, formed layers before its relaxation, and now form a three-dimensional network.", "The magnetic order is undecided, since the lowest states are too close to rank with confidence.", "At its size, the gap in r²SCAN+rVV10 is typically 20 to 40% too narrow, by our tests, and can be under half the real one."], "on_the_method": {"known_error": "We have no test on magnets or on bands as narrow as its electrons', whose masses depend strongly on the functional, and whose real carriers often hop as small polarons."}}, "run_times": {"this_property": ["r²SCAN+rVV10 single point with band energies, 6 runs (14 atoms, 120 k-points, spin-polarised): from 10 s (bands at 2 k-points) to 1.7 min (bands at 320 k-points) on 16 vCPUs, summing to 5.0 min.", "BoltzTraP2, band interpolation and Boltzmann transport (14 atoms, 24 bands, 455 irreducible k-points): 9 s on 4 vCPUs (Intel Xeon).", "Together these used 81 vCPU-minutes."]}}